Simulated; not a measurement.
{"formula": "Sr3(BO3)As", "space_group": "P6_3/mmc", "property": "surface energy and band edges", "of": {"face": "(0 0 0 1)", "termination": "half a plane of As, with Sr at 1.35 Å beneath it as cut"}, "method": {"name": "r²SCAN on a slab, with HSE06 for the band edges that are marked so", "program": "dft", "known_error": "In our tests on ten faces, ionisation energies were on average 0.4 eV off in HSE06 and 0.8 in r²SCAN, and up to 1.1 and 1.7 too low (MgO), and seven faces' affinities 0.3 and 0.4 eV off on average, and up to 0.9 and 1.2; the surface energy is untested."}, "notes": ["The band edges are the crystal's own, and leave out the face's states in the gap.", "The cut leaves half of one plane on each side, and a face that ends in a whole plane can have very different values.", "The cut breaks 16.6 Sr–As (3.25 to 3.33 Å) bonds per nm², for the two new faces together.", "The slab is bare and stoichiometric. A learned potential (PET-OMat) chose its cut and starting positions, from which r²SCAN relaxed it, with its middle held. A reconstruction may have been missed.", "The remaining notes are on the crystal's structure and ground state.", "The gap in r²SCAN is typically 20 to 30% too narrow, by our tests."], "caution": "Some of these results are doubtful; see the notes after them.", "values": {"surface_energy_J_per_m2": 1.19, "ionisation_energy_eV": 5.58, "electron_affinity_eV": 3.1, "ionisation_energy_hse06_eV": 5.88, "electron_affinity_hse06_eV": 3.1, "gap_at_face_eV": 0.14, "filled_surface_states_above_valence_top_eV": 1.45, "empty_surface_states_below_conduction_bottom_eV": 0.89, "tensile_surface_stress_averaged_over_directions_N_per_m": -0.4, "outer_atoms_move_out_from_slab_middle_A": {"As": -0.24}}, "structure": {"cell": {"a": 5.282, "c": 12.999}, "sites": [["Sr", "2b", 0, 0, 0.25], ["Sr", "4f", "1/3", "2/3", 0.6037], ["B", "2c", "1/3", "2/3", 0.25], ["As", "2a", 0, 0, 0], ["O", "6h", 0.4841, 0.9682, 0.25]], "relaxed_in": "r²SCAN", "starting_structure": "a calculated one, made by putting other elements into a structure from the Materials Project or the Crystallography Open Database and relaxing it with the learned potential PET-OMat", "slab": {"atoms": 64, "thickness_A": 26.0, "surface_cell": {"a": 5.28, "b": 9.15, "gamma": 90.0}}}, "ground_state": {"method": "r²SCAN", "program": "dft", "energy_above_hull_meV_per_atom": 0, "magnetic_order": "none"}, "notes_on_the_results": {"notes": ["Another cut of this face, which the learned potential puts about as low or lower, wasn't calculated to the end or failed a check."]}, "run_times": {"this_property": ["The learned potential PET-OMat, first guess at the structure, which DFT may not use (16 atoms): 12 s on 4 vCPUs (AMD EPYC).", "The learned potential PET-OMat, screening and relaxations of candidate slabs, 4 runs (at most 128 atoms): from 73 s (1 face) to 10 min (13 faces) on 16 vCPUs, summing to 23 min.", "r²SCAN single point, 12 runs: from 9 s (16 atoms, 32 k-points) to 12 min (96 atoms, 8 k-points, cell with vacuum) on 4 vCPUs, summing to 31 min.", "r²SCAN single point, 2 runs (cell with vacuum): 8 s (64 atoms, 66 k-points) and 13 s (96 atoms, 33 k-points) on one H100 GPU.", "r²SCAN single point, 14 runs: from 11 s (16 atoms, 605 k-points) to 4.4 min (80 atoms, 44 k-points, cell with vacuum) on 16 vCPUs (AMD EPYC), summing to 20 min.", "r²SCAN relaxation in a fixed cell, 6 runs (cell with vacuum): from 29 s (32 atoms, 8 k-points, 6 steps) to 6.8 min (192 atoms, 6 k-points, 7 steps) on 16 vCPUs (AMD EPYC), summing to 16 min.", "r²SCAN single point with band energies, 3 runs (cell with vacuum): from 2.2 min (64 atoms, 24 k-points, bands at 18 k-points) to 8.2 min (192 atoms, 6 k-points, bands at 10 k-points) on 16 vCPUs (AMD EPYC), summing to 17 min.", "r²SCAN single point with band energies, 2 runs (16 atoms, bands at 1 k-point): 7 s (32 k-points) and 12 s (50 k-points) on 4 vCPUs.", "HSE06 single point with band energies (16 atoms, 50 k-points, bands at 2 k-points): 24 s on 16 vCPUs (AMD EPYC).", "HSE06 single point, 3 runs (cell with vacuum): from 88 s (32 atoms, 8 k-points) to 7.3 min (96 atoms, 4 k-points) on 16 vCPUs (AMD EPYC), summing to 15 min.", "Together these used 26 vCPU-hours and 21 s of an H100.", "These runs were for 7 cuts of its faces together."]}}